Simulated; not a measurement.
{"material": "PtIn₂ on GaAs(110)", "family": "metallic compounds on III–V and II–VI semiconductors", "design": {"semiconductor": "GaAs", "face": "(110)", "contact": "PtIn2"}, "name": "PtIn₂ on GaAs(110)", "semiconductor": "GaAs", "semiconductor_face": "(110)", "contact": "PtIn2", "contact_structure": "relaxed from COD 9009697", "contact_space_group": "Fm-3m", "spin": "none, so any magnetic order is left out", "terminating_element": null, "segregated_element": null, "method": "Periodic cells of alternating semiconductor and contact, each with two interfaces and its own orientation of the contact, which takes the strain. The learned potential PET-MAD chose each cell's endings and arrangement. Our DFT code then relaxed all but the semiconductor's middle in r²SCAN (PAW, 480 eV). A barrier joins r²SCAN's Fermi level to the bulk's HSE06 band edges through the electrostatic potential in that middle, with spin–orbit coupling in the valence edge. It and the interface energy are means of the cell's two interfaces. The interface energy is against the bulk semiconductor and the strained contact, whose strain energy is the learned potential's, at the chemical potentials given, and against the pure element for any added atoms. A relaxation has settled once its forces are under 0.12 eV/Å and the next step promises under 0.03 eV, or once they are under 0.35 eV/Å and two steps have gained under 0.03 eV.", "check_against_measurements": {"summary": "This method failed its comparison with measurements on such contacts. Against 47 published barriers of cleanly laid contacts on III–V crystals, nearly all pure metals and two on an antimony-covered face, it was 0.30 eV off (root mean square), and 0.19 eV too low on average. The difference between two contacts on one crystal was 0.22 eV off, which is worse than the 0.17 eV of predicting none, though the difference between two semiconductors under one metal did beat that. These compounds, the ordered alloys and interface energies are unchecked. So these values are this method's, and aren't known to be a real contact's.", "properties": {}}, "notes": ["arsenic's chemical potential is against its layers as r²SCAN relaxed them, which lie much further apart than in grey arsenic", "every interface is clean and at 0 K; the search lets the outer 3 to 4 Å of each crystal mix, which for a reactive metal can take up most or all of the contact, as that may be only 11 Å thick", "the search is short and can miss the lowest arrangement, and the barriers have no image lowering or band bending", "the k-mesh is shifted to leave out the zone's centre, so states at a band's very edge aren't sampled; a negative barrier means that the Fermi level lies in the band, and its size is rough", "VASP supplied the band edges' small steps from the k-mesh to the true extrema, and the spin–orbit shift"], "electron_barrier_eV": 0.82, "hole_barrier_eV": 0.41, "hse06_band_gap_eV": 1.23, "interface_energy_J_per_m2": 0.93, "values_are": "means over the cells", "cells_without_a_result": 0, "barrier_standard_error_eV": 0.1, "barrier_standard_error_is": "from the 0.14 eV by which such a contact's cells usually scatter", "chemical_potentials_against_the_elements_eV": {"Ga": -0.45, "As": -0.45, "Pt": -0.91, "In": -0.46}, "cells": [{"contact_face": "(110)", "contact_strains_percent": [2.2, 2.2], "area_angstrom2": 90.9, "formula": "As52Ga53In35Pt18", "electron_barrier_eV": 0.76, "hole_barrier_eV": 0.46, "interface_energy_J_per_m2": 0.88, "k_mesh": [4, 2, 1], "largest_force_eV_per_angstrom": 0.033, "relaxation_settled": true, "thickest_mixed_layer_angstrom": 0.6, "contact_atoms": 53, "contact_atoms_over_3.6_angstrom_from_the_semiconductors": 33, "structure_from_the_learned_potential": {"lattice_angstrom": [[8.019, 0.0, 0.0], [0.0, 11.341, 0.0], [3.981, -0.015, 39.551]], "species": ["In", "Pt", "In", "In", "In", "Pt", "Pt", "In", "In", "In", "In", "In", "Pt", "In", "Pt", "In", "In", "Pt", "Ga", "As", "Ga", "Ga", "As", "As", "Ga", "As", "As", "As", "As", "Ga", "Ga", "As", "Ga", "Ga", "Ga", "Ga", "Ga", "Ga", "As", "As", "As", "As", "Ga", "As", "Ga", "As", "Ga", "As", "Ga", "As", "Ga", "As", "Ga", "As", "Ga", "As", "Ga", "As", "Ga", "As", "Ga", "As", "Ga", "As", "Ga", "As", "Ga", "As", "Ga", "As", "Ga", "As", "Ga", "As", "Ga", "As", "Ga", "As", "Ga", "As", "Ga", "As", "Ga", "As", "Ga", "As", "Ga", "As", "Ga", "As", "Ga", "As", "Ga", "As", "Ga", "As", "Ga", "As", "As", "As", "As", "As", "Ga", "Ga", "Ga", "Ga", "Ga", "Ga", "Ga", "As", "Ga", "As", "As", "As", "As", "Ga", "As", "Ga", "Ga", "As", "As", "Ga", "Pt", "In", "In", "In", "Pt", "Pt", "In", "Ga", "In", "Pt", "In", "In", "Pt", "In", "In", "Pt", "In", "In", "In", "In", "In", "In", "In", "In", "Pt", "Pt", "Pt", "In", "In", "In", "In", "In", "In", "Pt", "Pt", "Pt"], "cartesian_positions_angstrom": [[6.226, 1.56, -16.568], [3.545, 2.572, -16.544], [3.585, 11.148, -16.528], [6.334, 7.282, -16.488], [3.551, 5.479, -16.471], [6.312, 10.15, -16.491], [0.928, 6.36, -16.448], [0.908, 3.539, -16.439], [0.948, 9.192, -16.413], [5.063, 3.7, -14.668], [4.804, 9.062, -14.611], [2.185, 1.574, -14.309], [7.452, 2.536, -14.318], [7.664, 11.159, -14.279], [2.337, 10.148, -14.258], [2.279, 7.131, -14.186], [7.596, 5.548, -14.213], [4.98, 6.401, -14.02], [5.733, 8.064, -12.129], [4.288, 4.539, -12.113], [2.29, 2.994, -12.068], [6.259, 2.877, -12.049], [3.88, 9.95, -12.076], [7.741, 9.717, -12.032], [1.865, 8.55, -11.95], [0.243, 4.331, -11.964], [1.998, 1.444, -10.123], [6.022, 1.431, -10.087], [2.008, 7.087, -9.99], [7.983, 11.301, -10.123], [3.996, 11.392, -10.082], [6.007, 7.069, -9.927], [4.026, 5.677, -9.94], [0.008, 5.692, -9.931], [1.982, 2.78, -8.046], [6.01, 2.814, -8.038], [2.027, 8.526, -8.007], [6.033, 8.56, -7.991], [4.022, 9.962, -8.053], [0.029, 9.957, -8.043], [3.983, 4.201, -8.004], [8.016, 4.221, -7.991], [0.0, 0.0, -6.015], [6.015, 7.088, -6.015], [0.0, 5.671, -6.015], [6.015, 1.418, -6.015], [4.01, 0.0, -6.015], [2.005, 7.088, -6.015], [4.01, 5.671, -6.015], [2.005, 1.418, -6.015], [2.005, 2.835, -4.01], [0.0, 9.924, -4.01], [2.005, 8.506, -4.01], [0.0, 4.253, -4.01], [6.015, 2.835, -4.01], [4.01, 9.924, -4.01], [6.015, 8.506, -4.01], [4.01, 4.253, -4.01], [4.01, 5.671, -2.005], [2.005, 1.418, -2.005], [4.01, 11.341, -2.005], [2.005, 7.088, -2.005], [8.019, 5.671, -2.005], [6.015, 1.418, -2.005], [8.019, 11.341, -2.005], [6.015, 7.088, -2.005], [6.015, 8.506, 0.0], [4.01, 4.253, 0.0], [6.015, 2.835, 0.0], [4.01, 9.924, 0.0], [2.005, 8.506, 0.0], [0.0, 4.253, 0.0], [2.005, 2.835, 0.0], [0.0, 9.924, 0.0], [0.0, 0.0, 2.005], [6.015, 7.088, 2.005], [0.0, 5.671, 2.005], [6.015, 1.418, 2.005], [4.01, 0.0, 2.005], [2.005, 7.088, 2.005], [4.01, 5.671, 2.005], [2.005, 1.418, 2.005], [2.005, 2.835, 4.01], [0.0, 9.924, 4.01], [2.005, 8.506, 4.01], [0.0, 4.253, 4.01], [6.015, 2.835, 4.01], [4.01, 9.924, 4.01], [6.015, 8.506, 4.01], [4.01, 4.253, 4.01], [4.01, 5.671, 6.015], [2.005, 1.418, 6.015], [4.01, 0.0, 6.015], [2.005, 7.088, 6.015], [0.0, 5.671, 6.015], [6.015, 1.418, 6.015], [0.0, 0.0, 6.015], [6.015, 7.088, 6.015], [8.012, 4.226, 7.993], [3.983, 4.204, 8.005], [0.02, 9.947, 8.03], [4.02, 9.956, 8.053], [6.026, 8.546, 8.003], [2.024, 8.525, 8.005], [6.006, 2.816, 8.033], [1.979, 2.784, 8.044], [-0.002, 5.703, 9.932], [4.029, 5.675, 9.948], [3.984, 11.382, 10.086], [5.998, 7.082, 9.966], [7.969, 11.298, 10.1], [2.011, 7.082, 9.986], [6.008, 1.425, 10.074], [1.984, 1.433, 10.11], [0.225, 4.318, 11.948], [1.893, 8.554, 11.936], [7.764, 9.716, 12.005], [6.229, 2.879, 12.026], [2.268, 2.975, 12.052], [3.914, 9.952, 12.105], [4.252, 4.527, 12.12], [5.741, 8.139, 12.167], [5.006, 6.52, 14.063], [7.613, 5.591, 14.167], [7.688, 11.146, 14.227], [2.296, 7.163, 14.186], [7.462, 2.538, 14.265], [2.475, 10.102, 14.274], [2.202, 1.541, 14.279], [4.747, 8.996, 14.632], [5.1, 3.767, 14.658], [6.226, 10.084, 16.332], [0.934, 9.196, 16.354], [0.904, 3.541, 16.389], [0.91, 6.361, 16.426], [3.53, 5.483, 16.452], [6.219, 1.528, 16.478], [3.552, 2.58, 16.49], [6.318, 7.292, 16.456], [3.612, 11.146, 16.506], [4.95, 3.571, 18.647], [7.607, 11.047, 18.591], [2.248, 7.33, 18.65], [7.566, 5.385, 18.642], [2.162, 1.596, 18.656], [4.875, 9.161, 18.61], [7.576, 2.566, 18.652], [2.224, 10.122, 18.674], [4.913, 6.364, 18.669], [0.919, 3.565, 20.851], [3.628, 11.074, 20.855], [6.254, 7.323, 20.878], [3.55, 5.384, 20.869], [6.178, 1.589, 20.82], [0.86, 9.164, 20.876], [3.564, 2.578, 20.826], [6.241, 10.111, 20.821], [0.892, 6.36, 20.858]]}, "structure_relaxed_in_r2scan": {"lattice_angstrom": [[8.019, 0.0, 0.0], [0.0, 11.341, 0.0], [3.986, -0.009, 39.545]], "species": ["In", "Pt", "In", "In", "In", "Pt", "Pt", "In", "In", "In", "In", "In", "Pt", "In", "Pt", "In", "In", "Pt", "Ga", "As", "Ga", "Ga", "As", "As", "Ga", "As", "As", "As", "As", "Ga", "Ga", "As", "Ga", "Ga", "Ga", "Ga", "Ga", "Ga", "As", "As", "As", "As", "Ga", "As", "Ga", "As", "Ga", "As", "Ga", "As", "Ga", "As", "Ga", "As", "Ga", "As", "Ga", "As", "Ga", "As", "Ga", "As", "Ga", "As", "Ga", "As", "Ga", "As", "Ga", "As", "Ga", "As", "Ga", "As", "Ga", "As", "Ga", "As", "Ga", "As", "Ga", "As", "Ga", "As", "Ga", "As", "Ga", "As", "Ga", "As", "Ga", "As", "Ga", "As", "Ga", "As", "Ga", "As", "As", "As", "As", "As", "Ga", "Ga", "Ga", "Ga", "Ga", "Ga", "Ga", "As", "Ga", "As", "As", "As", "As", "Ga", "As", "Ga", "Ga", "As", "As", "Ga", "Pt", "In", "In", "In", "Pt", "Pt", "In", "Ga", "In", "Pt", "In", "In", "Pt", "In", "In", "Pt", "In", "In", "In", "In", "In", "In", "In", "In", "Pt", "Pt", "Pt", "In", "In", "In", "In", "In", "In", "Pt", "Pt", "Pt"], "cartesian_positions_angstrom": [[6.219, 1.537, -16.554], [3.557, 2.558, -16.532], [3.593, 11.141, -16.521], [6.323, 7.284, -16.486], [3.541, 5.44, -16.476], [6.309, 10.139, -16.494], [0.918, 6.369, -16.431], [0.914, 3.544, -16.449], [0.942, 9.191, -16.418], [5.07, 3.668, -14.652], [4.822, 9.066, -14.603], [2.176, 1.575, -14.341], [7.456, 2.498, -14.327], [7.674, 11.124, -14.281], [2.359, 10.148, -14.249], [2.297, 7.127, -14.206], [7.594, 5.542, -14.195], [4.983, 6.394, -14.029], [5.708, 8.045, -12.118], [4.296, 4.526, -12.094], [2.288, 2.988, -12.082], [6.268, 2.885, -12.064], [3.898, 9.94, -12.055], [7.692, 9.716, -12.015], [1.848, 8.577, -11.97], [0.241, 4.348, -11.942], [1.986, 1.445, -10.121], [6.022, 1.443, -10.09], [2.01, 7.099, -9.999], [7.974, 11.301, -10.117], [3.992, 11.404, -10.079], [6.0, 7.06, -9.91], [4.019, 5.674, -9.925], [0.01, 5.704, -9.924], [1.978, 2.78, -8.049], [6.013, 2.82, -8.04], [2.025, 8.533, -8.011], [6.028, 8.565, -7.991], [4.02, 9.969, -8.052], [0.025, 9.959, -8.039], [3.981, 4.2, -7.998], [8.017, 4.226, -7.99], [0.0, 0.0, -6.015], [6.015, 7.088, -6.015], [0.0, 5.671, -6.015], [6.015, 1.418, -6.015], [4.01, 0.0, -6.015], [2.005, 7.088, -6.015], [4.01, 5.671, -6.015], [2.005, 1.418, -6.015], [2.005, 2.835, -4.01], [0.0, 9.924, -4.01], [2.005, 8.506, -4.01], [0.0, 4.253, -4.01], [6.015, 2.835, -4.01], [4.01, 9.924, -4.01], [6.015, 8.506, -4.01], [4.01, 4.253, -4.01], [4.01, 5.671, -2.005], [2.005, 1.418, -2.005], [4.01, 11.341, -2.005], [2.005, 7.088, -2.005], [8.019, 5.671, -2.005], [6.015, 1.418, -2.005], [8.019, 11.341, -2.005], [6.015, 7.088, -2.005], [6.015, 8.506, 0.0], [4.01, 4.253, 0.0], [6.015, 2.835, 0.0], [4.01, 9.924, 0.0], [2.005, 8.506, 0.0], [0.0, 4.253, 0.0], [2.005, 2.835, 0.0], [0.0, 9.924, 0.0], [0.0, 0.0, 2.005], [6.015, 7.088, 2.005], [0.0, 5.671, 2.005], [6.015, 1.418, 2.005], [4.01, 0.0, 2.005], [2.005, 7.088, 2.005], [4.01, 5.671, 2.005], [2.005, 1.418, 2.005], [2.005, 2.835, 4.01], [0.0, 9.924, 4.01], [2.005, 8.506, 4.01], [0.0, 4.253, 4.01], [6.015, 2.835, 4.01], [4.01, 9.924, 4.01], [6.015, 8.506, 4.01], [4.01, 4.253, 4.01], [4.01, 5.671, 6.015], [2.005, 1.418, 6.015], [4.01, 0.0, 6.015], [2.005, 7.088, 6.015], [0.0, 5.671, 6.015], [6.015, 1.418, 6.015], [0.0, 0.0, 6.015], [6.015, 7.088, 6.015], [8.011, 4.232, 7.996], [3.982, 4.207, 8.003], [0.018, 9.948, 8.031], [4.018, 9.964, 8.054], [6.021, 8.55, 8.006], [2.025, 8.53, 8.011], [6.008, 2.822, 8.036], [1.976, 2.787, 8.046], [-0.004, 5.717, 9.929], [4.029, 5.674, 9.94], [3.978, 11.388, 10.09], [5.992, 7.083, 9.963], [7.964, 11.299, 10.096], [2.014, 7.092, 9.997], [6.008, 1.432, 10.075], [1.973, 1.433, 10.104], [0.219, 4.326, 11.934], [1.875, 8.582, 11.953], [7.723, 9.72, 11.99], [6.235, 2.879, 12.036], [2.265, 2.964, 12.059], [3.922, 9.952, 12.09], [4.253, 4.494, 12.098], [5.719, 8.122, 12.179], [5.021, 6.528, 14.098], [7.618, 5.621, 14.133], [7.684, 11.112, 14.235], [2.322, 7.163, 14.206], [7.461, 2.499, 14.272], [2.485, 10.1, 14.268], [2.189, 1.534, 14.308], [4.762, 9.005, 14.659], [5.115, 3.761, 14.65], [6.228, 10.092, 16.354], [0.921, 9.19, 16.362], [0.911, 3.553, 16.392], [0.904, 6.364, 16.41], [3.521, 5.452, 16.464], [6.208, 1.516, 16.463], [3.562, 2.571, 16.472], [6.32, 7.307, 16.469], [3.615, 11.143, 16.5], [4.94, 3.567, 18.65], [7.629, 11.063, 18.594], [2.253, 7.334, 18.652], [7.564, 5.378, 18.648], [2.156, 1.595, 18.654], [4.87, 9.156, 18.614], [7.557, 2.574, 18.632], [2.234, 10.123, 18.679], [4.92, 6.363, 18.66], [0.913, 3.558, 20.841], [3.643, 11.084, 20.858], [6.268, 7.332, 20.876], [3.549, 5.381, 20.863], [6.17, 1.591, 20.819], [0.859, 9.152, 20.876], [3.545, 2.588, 20.835], [6.254, 10.121, 20.808], [0.901, 6.35, 20.864]]}}, {"contact_face": "(111)", "contact_strains_percent": [2.2, 0.2], "area_angstrom2": 90.9, "formula": "As50Ga50In40Pt20", "electron_barrier_eV": 0.87, "hole_barrier_eV": 0.35, "interface_energy_J_per_m2": 0.98, "k_mesh": [4, 2, 1], "largest_force_eV_per_angstrom": 0.04, "relaxation_settled": true, "thickest_mixed_layer_angstrom": 0.3, "contact_atoms": 60, "contact_atoms_over_3.6_angstrom_from_the_semiconductors": 41, "structure_from_the_learned_potential": {"lattice_angstrom": [[-8.019, 0.0, 0.0], [-4.01, -11.341, 0.0], [-2.324, 1.793, 40.067]], "species": ["In", "In", "In", "In", "In", "Pt", "Pt", "Pt", "Pt", "Pt", "In", "In", "In", "In", "As", "Ga", "As", "In", "Ga", "As", "As", "As", "As", "Ga", "Ga", "Ga", "Ga", "Ga", "Ga", "Ga", "Ga", "As", "As", "As", "As", "Ga", "As", "Ga", "As", "Ga", "As", "Ga", "As", "Ga", "As", "Ga", "As", "Ga", "As", "Ga", "As", "Ga", "As", "Ga", "As", "Ga", "As", "Ga", "As", "Ga", "As", "Ga", "As", "Ga", "As", "Ga", "As", "Ga", "As", "Ga", "As", "Ga", "As", "Ga", "As", "Ga", "As", "Ga", "As", "Ga", "As", "Ga", "As", "Ga", "As", "Ga", "As", "Ga", "As", "Ga", "As", "As", "As", "As", "As", "Ga", "Ga", "Ga", "Ga", "Ga", "Ga", "Ga", "Ga", "As", "As", "As", "As", "Ga", "As", "As", "As", "As", "Ga", "Ga", "Ga", "In", "In", "In", "In", "In", "Pt", "Pt", "Pt", "Pt", "Pt", "In", "In", "In", "In", "In", "In", "In", "In", "In", "In", "Pt", "Pt", "Pt", "Pt", "Pt", "In", "In", "In", "In", "In", "In", "In", "In", "In", "In", "Pt", "Pt", "Pt", "Pt", "Pt", "In", "In", "In", "In", "In"], "cartesian_positions_angstrom": [[-5.098, -8.572, -15.01], [-9.433, -6.498, -14.969], [-1.075, -1.78, -15.02], [-9.279, -10.904, -14.925], [-5.357, -3.757, -14.984], [-8.056, -4.16, -14.264], [-3.982, -6.096, -14.185], [-3.712, -1.755, -14.167], [-11.919, -10.841, -14.054], [-7.898, -8.596, -13.901], [-6.611, -6.224, -13.585], [-6.513, -10.821, -13.251], [-2.589, -4.017, -13.12], [-10.367, -8.937, -12.666], [-7.506, -0.979, -12.113], [-7.784, -3.42, -11.946], [-4.357, -7.178, -11.958], [-4.879, -1.627, -11.8], [-6.887, -8.048, -11.541], [-1.797, -4.343, -10.269], [-6.0, -4.131, -10.169], [-6.139, -9.919, -10.037], [-10.016, -9.766, -10.036], [-3.962, -5.632, -10.12], [-7.811, -5.978, -10.124], [-7.984, 0.142, -9.988], [-4.122, 0.022, -9.846], [-1.962, -2.921, -8.132], [-6.06, -2.85, -8.051], [-6.014, -8.505, -7.999], [-10.034, -8.441, -7.997], [-8.045, -1.392, -8.052], [-4.025, -7.027, -8.05], [-4.004, -1.503, -7.972], [-7.997, -7.091, -7.956], [-8.019, -5.671, -6.015], [-10.024, -9.924, -6.015], [-4.01, -5.671, -6.015], [-6.015, -9.924, -6.015], [-4.01, 0.0, -6.015], [-6.015, -4.253, -6.015], [0.0, 0.0, -6.015], [-2.005, -4.253, -6.015], [-6.015, -2.835, -4.01], [-8.019, -7.088, -4.01], [-2.005, -2.835, -4.01], [-4.01, -7.088, -4.01], [-6.015, -8.506, -4.01], [-4.01, -1.418, -4.01], [-10.024, -8.506, -4.01], [-8.019, -1.418, -4.01], [-4.01, 0.0, -2.005], [-6.015, -4.253, -2.005], [0.0, 0.0, -2.005], [-2.005, -4.253, -2.005], [-4.01, -5.671, -2.005], [-6.015, -9.924, -2.005], [-8.019, -5.671, -2.005], [-10.024, -9.924, -2.005], [-6.015, -8.506, 0.0], [-4.01, -1.418, 0.0], [-10.024, -8.506, 0.0], [-8.019, -1.418, 0.0], [-2.005, -2.835, 0.0], [-4.01, -7.088, 0.0], [-6.015, -2.835, 0.0], [-8.019, -7.088, 0.0], [-4.01, -5.671, 2.005], [-6.015, -9.924, 2.005], [-8.019, -5.671, 2.005], [-10.024, -9.924, 2.005], [0.0, 0.0, 2.005], [-2.005, -4.253, 2.005], [-4.01, 0.0, 2.005], [-6.015, -4.253, 2.005], [-2.005, -2.835, 4.01], [-4.01, -7.088, 4.01], [-6.015, -2.835, 4.01], [-8.019, -7.088, 4.01], [-10.024, -8.506, 4.01], [-8.019, -1.418, 4.01], [-6.015, -8.506, 4.01], [-4.01, -1.418, 4.01], [0.0, 0.0, 6.015], [-2.005, -4.253, 6.015], [-4.01, 0.0, 6.015], [-6.015, -4.253, 6.015], [-8.019, -5.671, 6.015], [-10.024, -9.924, 6.015], [-4.01, -5.671, 6.015], [-6.015, -9.924, 6.015], [-4.008, -7.121, 7.975], [-8.029, -1.433, 7.999], [-8.018, -7.091, 8.007], [-4.003, -1.406, 8.018], [-10.017, -8.504, 8.0], [-6.011, -2.824, 8.045], [-2.012, -2.853, 8.06], [-6.017, -8.538, 8.078], [-3.998, -5.663, 9.908], [-8.039, -5.623, 9.976], [-8.018, -0.014, 9.985], [-4.004, 0.015, 10.019], [-10.044, -9.936, 9.992], [-5.994, -4.284, 10.038], [-2.031, -4.224, 10.115], [-5.983, -9.92, 10.158], [-10.142, -8.364, 11.841], [-8.037, -7.184, 11.85], [-7.919, -1.566, 11.882], [-4.152, -1.415, 11.993], [-4.052, -6.852, 12.019], [-2.055, -2.67, 12.137], [-5.989, -8.538, 12.282], [-6.001, -3.215, 12.277], [-7.58, -11.246, 14.101], [-3.54, -4.755, 13.935], [-7.526, -6.583, 14.316], [-3.422, -9.049, 14.211], [-7.593, -1.987, 14.448], [-6.114, -4.244, 14.723], [-6.133, -9.03, 14.785], [-2.261, -2.454, 14.792], [-10.156, -11.195, 15.282], [-10.192, -6.756, 15.272], [-4.886, -6.715, 15.872], [-8.719, -8.972, 15.943], [-4.776, -2.167, 15.903], [-8.812, -4.461, 15.894], [-4.967, -11.248, 15.92], [-2.199, -2.203, 17.677], [-10.222, -11.242, 17.938], [-6.174, -8.974, 17.692], [-10.232, -6.734, 17.928], [-6.181, -4.446, 17.611], [-8.863, -4.451, 18.638], [-4.854, -2.198, 18.663], [-4.877, -11.283, 18.671], [-8.842, -8.982, 18.708], [-4.873, -6.706, 18.672], [-7.498, -11.265, 19.525], [-3.552, -8.989, 19.583], [-7.487, -6.694, 19.532], [-3.525, -4.436, 19.543], [-7.524, -2.224, 19.511], [-8.902, -4.476, 21.407], [-4.875, -2.193, 21.416], [-4.87, -11.23, 21.423], [-8.893, -8.962, 21.446], [-4.879, -6.733, 21.442], [-7.538, -6.711, 22.285], [-3.533, -4.512, 22.312], [-7.56, -2.153, 22.261], [-7.52, -11.24, 22.27], [-3.526, -8.984, 22.356], [-2.203, -2.229, 23.108], [-10.164, -11.255, 23.168], [-6.185, -8.983, 23.241], [-10.179, -6.757, 23.33], [-6.233, -4.393, 23.18]]}, "structure_relaxed_in_r2scan": {"lattice_angstrom": [[-8.019, 0.0, 0.0], [-4.01, -11.341, 0.0], [-2.295, 1.784, 40.059]], "species": ["In", "In", "In", "In", "In", "Pt", "Pt", "Pt", "Pt", "Pt", "In", "In", "In", "In", "As", "Ga", "As", "In", "Ga", "As", "As", "As", "As", "Ga", "Ga", "Ga", "Ga", "Ga", "Ga", "Ga", "Ga", "As", "As", "As", "As", "Ga", "As", "Ga", "As", "Ga", "As", "Ga", "As", "Ga", "As", "Ga", "As", "Ga", "As", "Ga", "As", "Ga", "As", "Ga", "As", "Ga", "As", "Ga", "As", "Ga", "As", "Ga", "As", "Ga", "As", "Ga", "As", "Ga", "As", "Ga", "As", "Ga", "As", "Ga", "As", "Ga", "As", "Ga", "As", "Ga", "As", "Ga", "As", "Ga", "As", "Ga", "As", "Ga", "As", "Ga", "As", "As", "As", "As", "As", "Ga", "Ga", "Ga", "Ga", "Ga", "Ga", "Ga", "Ga", "As", "As", "As", "As", "Ga", "As", "As", "As", "As", "Ga", "Ga", "Ga", "In", "In", "In", "In", "In", "Pt", "Pt", "Pt", "Pt", "Pt", "In", "In", "In", "In", "In", "In", "In", "In", "In", "In", "Pt", "Pt", "Pt", "Pt", "Pt", "In", "In", "In", "In", "In", "In", "In", "In", "In", "In", "Pt", "Pt", "Pt", "Pt", "Pt", "In", "In", "In", "In", "In"], "cartesian_positions_angstrom": [[-5.125, -8.566, -15.01], [-9.448, -6.487, -14.956], [-1.089, -1.78, -15.028], [-9.3, -10.915, -14.919], [-5.384, -3.76, -14.993], [-8.067, -4.166, -14.258], [-4.022, -6.095, -14.16], [-3.72, -1.767, -14.187], [-11.924, -10.83, -14.055], [-7.906, -8.595, -13.928], [-6.632, -6.212, -13.545], [-6.523, -10.833, -13.314], [-2.601, -4.008, -13.142], [-10.34, -8.969, -12.63], [-7.471, -0.981, -12.099], [-7.85, -3.404, -11.936], [-4.346, -7.225, -11.938], [-4.868, -1.716, -11.78], [-6.867, -8.092, -11.561], [-1.795, -4.354, -10.266], [-5.983, -4.106, -10.193], [-6.155, -9.926, -10.018], [-10.014, -9.772, -10.004], [-3.967, -5.639, -10.124], [-7.801, -6.006, -10.167], [-7.993, 0.144, -9.995], [-4.133, -0.015, -9.865], [-1.956, -2.924, -8.126], [-6.049, -2.848, -8.051], [-6.015, -8.507, -7.986], [-10.026, -8.424, -7.986], [-8.042, -1.393, -8.056], [-4.029, -7.025, -8.047], [-3.994, -1.503, -7.959], [-7.989, -7.08, -7.965], [-8.019, -5.671, -6.015], [-10.024, -9.924, -6.015], [-4.01, -5.671, -6.015], [-6.015, -9.924, -6.015], [-4.01, 0.0, -6.015], [-6.015, -4.253, -6.015], [0.0, 0.0, -6.015], [-2.005, -4.253, -6.015], [-6.015, -2.835, -4.01], [-8.019, -7.088, -4.01], [-2.005, -2.835, -4.01], [-4.01, -7.088, -4.01], [-6.015, -8.506, -4.01], [-4.01, -1.418, -4.01], [-10.024, -8.506, -4.01], [-8.019, -1.418, -4.01], [-4.01, 0.0, -2.005], [-6.015, -4.253, -2.005], [0.0, 0.0, -2.005], [-2.005, -4.253, -2.005], [-4.01, -5.671, -2.005], [-6.015, -9.924, -2.005], [-8.019, -5.671, -2.005], [-10.024, -9.924, -2.005], [-6.015, -8.506, 0.0], [-4.01, -1.418, 0.0], [-10.024, -8.506, 0.0], [-8.019, -1.418, 0.0], [-2.005, -2.835, 0.0], [-4.01, -7.088, 0.0], [-6.015, -2.835, 0.0], [-8.019, -7.088, 0.0], [-4.01, -5.671, 2.005], [-6.015, -9.924, 2.005], [-8.019, -5.671, 2.005], [-10.024, -9.924, 2.005], [0.0, 0.0, 2.005], [-2.005, -4.253, 2.005], [-4.01, 0.0, 2.005], [-6.015, -4.253, 2.005], [-2.005, -2.835, 4.01], [-4.01, -7.088, 4.01], [-6.015, -2.835, 4.01], [-8.019, -7.088, 4.01], [-10.024, -8.506, 4.01], [-8.019, -1.418, 4.01], [-6.015, -8.506, 4.01], [-4.01, -1.418, 4.01], [0.0, 0.0, 6.015], [-2.005, -4.253, 6.015], [-4.01, 0.0, 6.015], [-6.015, -4.253, 6.015], [-8.019, -5.671, 6.015], [-10.024, -9.924, 6.015], [-4.01, -5.671, 6.015], [-6.015, -9.924, 6.015], [-4.008, -7.133, 7.965], [-8.024, -1.428, 8.003], [-8.01, -7.094, 8.014], [-4.0, -1.404, 8.021], [-10.012, -8.507, 8.006], [-6.01, -2.824, 8.044], [-2.007, -2.844, 8.051], [-6.014, -8.546, 8.077], [-3.99, -5.671, 9.884], [-8.025, -5.619, 9.977], [-8.012, -0.023, 10.006], [-3.989, 0.025, 10.024], [-10.038, -9.938, 10.006], [-5.976, -4.278, 10.038], [-2.027, -4.233, 10.091], [-5.967, -9.918, 10.16], [-10.13, -8.374, 11.875], [-8.017, -7.184, 11.854], [-7.921, -1.646, 11.857], [-4.12, -1.41, 11.995], [-4.041, -6.858, 11.994], [-2.064, -2.756, 12.16], [-5.981, -8.541, 12.29], [-5.955, -3.222, 12.302], [-7.602, -11.244, 14.122], [-3.574, -4.76, 13.888], [-7.55, -6.594, 14.337], [-3.462, -9.048, 14.224], [-7.603, -1.972, 14.437], [-6.149, -4.256, 14.737], [-6.161, -9.018, 14.797], [-2.278, -2.429, 14.837], [-10.169, -11.179, 15.251], [-10.218, -6.738, 15.258], [-4.898, -6.702, 15.879], [-8.732, -8.96, 15.942], [-4.796, -2.16, 15.908], [-8.815, -4.44, 15.891], [-4.978, -11.24, 15.94], [-2.212, -2.196, 17.702], [-10.222, -11.259, 17.911], [-6.201, -8.972, 17.704], [-10.238, -6.726, 17.915], [-6.193, -4.452, 17.629], [-8.863, -4.42, 18.63], [-4.854, -2.229, 18.656], [-4.885, -11.266, 18.672], [-8.864, -8.971, 18.701], [-4.876, -6.717, 18.675], [-7.516, -11.261, 19.518], [-3.54, -8.994, 19.571], [-7.496, -6.684, 19.514], [-3.513, -4.445, 19.554], [-7.51, -2.193, 19.516], [-8.902, -4.475, 21.413], [-4.866, -2.204, 21.41], [-4.862, -11.256, 21.423], [-8.91, -8.96, 21.44], [-4.865, -6.727, 21.458], [-7.528, -6.706, 22.28], [-3.517, -4.484, 22.329], [-7.532, -2.175, 22.268], [-7.531, -11.22, 22.26], [-3.528, -8.988, 22.355], [-2.182, -2.2, 23.097], [-10.165, -11.254, 23.157], [-6.164, -8.978, 23.235], [-10.177, -6.747, 23.314], [-6.205, -4.389, 23.2]]}}], "notes_on_the_results": {"notes": ["the calculated gap is 0.2 to 0.4 eV narrower than the measured one"]}, "run_times": ["structure search with the learned potential PET-MAD, 2 runs (158 to 160 atoms): 676 to 692 s each on 16 vCPUs (AMD EPYC).", "r²SCAN relaxation in our DFT code, 2 runs (158 to 160 atoms): 217 to 222 s each on 16 vCPUs (AMD EPYC).", "r²SCAN single point in our DFT code (158 atoms): 247 s on 60 vCPUs (AMD EPYC).", "r²SCAN single point in our DFT code (160 atoms): 151 s on 60 vCPUs (AMD EPYC)."]}